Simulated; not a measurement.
{"series": "Mn in elemental metals, between the sites", "what_changes": "the host", "about": "These values are gathered from the members' own records, and the series may have further members that aren't given here. A pair of members is compared in the methods that have both. The methods disagree on it if two put it in opposite orders, each by more than any stated margin, and it's otherwise too close to tell if one is within that margin. Signs are counted likewise. A percentage is null where the mean size is within the margin. Agreement between methods doesn't show that they're right.", "quantities": [{"quantity": "the solution energy from the guest's element, in eV", "methods_and_checks": [{"for": ["Ti", "Zr", "Nb", "Hf", "Ta", "β-Ta", "β-W"], "about": "Calculated in the DFT code at 0 K, at r²SCAN's structures, which began from a learned potential's search. The other methods are single points. These solution energies haven't been checked against measurements."}, {"for": ["V"], "about": "The other methods are single points. These solution energies haven't been checked against measurements."}], "members": [{"member": "Ti", "r²SCAN": 1.63, "PBEsol": 1.22, "RPBE": 1.36, "optB86b-vdW": 1.19}, {"member": "V"}, {"member": "Zr", "r²SCAN": 1.71, "PBEsol": 1.17, "RPBE": 1.28, "optB86b-vdW": 1.13}, {"member": "Nb", "r²SCAN": 2.71, "PBEsol": 2.53, "RPBE": 2.42, "optB86b-vdW": 2.45}, {"member": "Hf", "r²SCAN": 2.33, "PBEsol": 1.83, "RPBE": 1.89, "optB86b-vdW": 1.78}, {"member": "Ta", "r²SCAN": 3.24, "PBEsol": 3.1, "RPBE": 2.9, "optB86b-vdW": 3.0}, {"member": "β-Ta", "r²SCAN": 2.02, "PBEsol": 1.58, "RPBE": 1.66, "optB86b-vdW": 1.51}, {"member": "β-W", "r²SCAN": 5.34, "PBEsol": 4.8, "RPBE": 4.73, "optB86b-vdW": 4.65}]}, {"quantity": "the migration barrier as an interstitial, along the easiest direction, in eV", "methods_and_checks": [{"for": ["Ti", "Zr", "Nb", "Hf", "Ta", "β-Ta", "β-W"], "about": "Calculated in the DFT code at 0 K, at r²SCAN's structures, which began from a learned potential's search. The other methods are single points. Fast diffusers' activation energies in Ti and Zr were on average 24% off the measured ones. That misses our mark for the values."}, {"for": ["V"], "about": "The other methods are single points. Fast diffusers' activation energies in Ti and Zr were on average 24% off the measured ones. That misses our mark for the values."}], "members": [{"member": "Ti", "r²SCAN": 0.21, "PBEsol": 0.14, "RPBE": 0.14, "optB86b-vdW": 0.15}, {"member": "V"}, {"member": "Zr", "r²SCAN": 0.29, "PBEsol": 0.32, "RPBE": 0.28, "optB86b-vdW": 0.34}, {"member": "Nb", "note": "Its own record lists a doubt.", "r²SCAN": 0.14, "PBEsol": 0.12, "RPBE": 0.13, "optB86b-vdW": 0.12}, {"member": "Hf", "r²SCAN": 0.15, "PBEsol": 0.12, "RPBE": 0.19, "optB86b-vdW": 0.16}, {"member": "Ta", "note": "Its own record lists a doubt.", "r²SCAN": 0.28, "PBEsol": 0.25, "RPBE": 0.26, "optB86b-vdW": 0.25}, {"member": "β-Ta", "r²SCAN": 1.4, "PBEsol": 1.36, "RPBE": 1.28, "optB86b-vdW": 1.34}, {"member": "β-W", "r²SCAN": 0.95, "PBEsol": 0.83, "RPBE": 0.86, "optB86b-vdW": 0.83}]}]}